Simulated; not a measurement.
{"step": "Si2H6* → 2 SiH3*", "covered_by": "(Cp)*, 6 in the cell, or 4.0 a nm²", "abbreviations": {"Cp": "cyclopentadienyl, C5H5"}, "face": "CoSi₂(111)", "about": "Part of a network of reactions for the thermal atomic layer deposition of CoSi2 on itself. The slab was cut from the crystal at rev-vdW-DF2's lattice (a = 5.349 Å), and is 10.7 Å thick, with its lowest 50% of atoms held and Si outermost. In rev-vdW-DF2 it had the lowest surface energy of 18 endings of 9 low-index faces that aren't polar, each in its smallest cell, at chemical potentials midway between those of the film's equilibria with its two neighbouring solids. In rev-vdW-DF2's tests of this slab with Cl, CO and an adatom, a finer k-mesh than the energies' moved an energy of adsorption by up to 0.02 eV (1.6%), a wider cell (where the site was the same) by 0.01 eV (1.2%), and more held layers by 0.09 eV (7.5%), where the percentages are of those energies' mean size.", "method": "Plane-wave PAW DFT in our DFT code. rev-vdW-DF2 made the structures and vibrations, from starts that learned potentials proposed, and r²SCAN+rVV10, optB88-vdW and RPBE are single points on those structures. optB88-vdW is close kin to rev-vdW-DF2, so their agreement shows little. RPBE has no dispersion, so it binds large fragments too weakly, to the slab and to each other. A star marks what is adsorbed. Energies are electronic, with no zero-point energy unless they say so. PET-MAD ran with D3 dispersion. The slab is Co48Si96, with its lowest 72 atoms held, in a cell of 1.49 nm² by 30 Å, with a dipole correction. Its k-mesh is 2×2 shifted for structures and 3×3 shifted for energies, which are extrapolated from a Gaussian smearing of 0.2 eV. Each energy had a search for lower electronic states. rev-vdW-DF2's also tested for a magnet, and the other methods have spin only where it found one. In a bond or a structure the slab's atoms are marked (s) and the layer's (l), and z is from the slab's highest atom under the layer alone. Atoms count as bonded within 1.22 times the sum of their covalent radii plus 0.1 Å, and hollows of different stacking aren't told apart. Wavenumbers are with the slab held still, so by the reduced mass the stretch of a bond to one of its atoms is too low, by up to about half where that atom is much the lighter. The layer is held still too, so the stretch of a heavy atom's bond to one of its light atoms can be several times too low. The layer's copies are spectators, and whatever the equation names is added to them. Every structure has that same count, which stay whole on the slab but are arranged anew, and its energy is taken against the layer alone, as its own search arranged it, which needn't be the lowest way. What is added can squeeze the spectators into the rest of a small cell, which can cost more than on a wide face at this coverage. Only a metal atom that is added, bare or in a complex, may bond to spectators, and not if one of its ligands is their like. Any other bond to one counts as another species, and so as another step. Whether such a layer would form, or last at a process's temperature, isn't tested here. Each reactant and product is at its lowest found, in a cell of its own with the whole layer. But Si2H6* was sought by landing the free molecule, so a lower form may lie behind a barrier. A path may pass through such a form, and the values still count from the given one.", "the_layer_alone_in_rev-vdW-DF2": {"copies_by_their_bonds": {"C to 1 Si": 3, "C to 1 Co; C to 1 Si (×2)": 1, "C to 1 Co; C to 1 Co and 1 Si; C to 1 Si": 1, "C to 1 Co and 1 Si (×4); C to 1 Si": 1}}, "search": "The learned potential PET-MAD began 36 scans and 80 guesses with the bonds half made, tried tops in 144 further arrangements of the spectators, and refined the lowest. DFT tried 2 of its lowest paths, and a lower one may exist. Moves between sites, of the spectators too, are taken to be faster than the step.", "known_errors": ["Against 15 barriers of small molecules on Ru, Rh, Ir and NiAl, derived from measurements (three are those of functionals that match molecular beams, one of them RPBE), the mean absolute error was 0.41 eV (46% of the mean size) in rev-vdW-DF2, 0.50 (55%) in r²SCAN+rVV10, 0.35 (39%) in optB88-vdW and 0.16 (18%) in RPBE. On average rev-vdW-DF2 put the 7 from the gas 0.56 eV (77%) too low, the 5 splittings on the surface 0.29 eV (31%) too low and the 3 recombinations 0.28 eV (22%) too high. In rev-vdW-DF2, 29 differences between them of over 0.2 eV (0.87 on average) were 58% off, and 86% had the right sign. So rev-vdW-DF2 missed our pass mark (0.2 eV and 25%, with differences under 50% off and 85% right in sign). RPBE met it. Trends between faces are barely tested. No measured case had a halogen, a precursor or a large ligand, or was on Mo or a silicide.", "That check is of clean faces. Among spectators only two values were checked, water's binding among O on Ru and CO's barrier to burning among O on Rh (with 0.44 of a layer, against the measured 0.5), and the mean absolute error was 0.18 eV (20% of the mean size) in rev-vdW-DF2, 0.33 (37%) in r²SCAN+rVV10, 0.18 (21%) in optB88-vdW and 0.27 (30%) in RPBE. These are too few for a pass.", "A lower arrangement may exist. A fragment that is no step's reactant has seldom had such a start.", "Of 161 random states and tops on covered faces, a search twice as long from another seed found one lower by over 0.1 eV for 29 (18%), by 1.12 eV at most, and only a higher one for 25. It found one for 1 of the 2 that had none.", "In 14 random cases with no spin in the narrower cells, VASP's r²SCAN+rVV10 gave the saddles' heights over their two ends within 0.008 eV of this program's on average (1.0% of their mean size), and 0.04 eV at worst."], "outcome": "On the lowest proposed path DFT found no saddle, and its products relaxed straight back to the reactants. The path may rise further, so the barrier is a lower bound for it. The top is no stationary point: DFT relaxed it with its reacting coordinates held where PET-MAD's path was highest, and with springs on any other bond within the adsorbate that was about to part.", "top_above_the_reactants_eV": {"covered": {"rev-vdW-DF2": 1.98, "r²SCAN+rVV10": 2.04, "optB88-vdW": 1.96, "RPBE": 2.62, "range": "0.66 eV, 31% of their mean size (0.08 eV without RPBE)"}, "clean": {"rev-vdW-DF2": 0.75, "r²SCAN+rVV10": 0.72, "optB88-vdW": 0.87, "RPBE": 0.98}}, "top_above_the_free_molecule_eV": {"covered": {"rev-vdW-DF2": 1.57, "r²SCAN+rVV10": 1.63, "optB88-vdW": 1.42, "RPBE": 2.88, "range": "1.46 eV, 78% of their mean size (0.21 eV without RPBE)", "signs": "agree"}, "clean": {"rev-vdW-DF2": 0.4, "r²SCAN+rVV10": 0.39, "optB88-vdW": 0.44, "RPBE": 1.17}}, "top_above_the_products_eV": {"covered": {"rev-vdW-DF2": 2.65, "r²SCAN+rVV10": 2.63, "optB88-vdW": 2.95, "RPBE": 2.21, "range": "0.74 eV, 28% of their mean size (0.32 eV without RPBE)"}, "clean": {"rev-vdW-DF2": 2.27, "r²SCAN+rVV10": 2.54, "optB88-vdW": 2.19, "RPBE": 2.21}}, "reaction_energy_eV": {"covered": {"rev-vdW-DF2": -0.68, "r²SCAN+rVV10": -0.58, "optB88-vdW": -0.99, "RPBE": 0.41, "range": "1.40 eV, 211% of their mean size (0.41 eV without RPBE)", "signs": "differ, but only by RPBE's"}, "clean": {"rev-vdW-DF2": -1.53, "r²SCAN+rVV10": -1.82, "optB88-vdW": -1.32, "RPBE": -1.23}}, "rates": {"about": "By transition-state theory, at kT/h over the highest in free energy of the top and the two sides, with no tunnelling, diffusion or count of equivalent paths. Where two fragments meet, a constant is per site, and is to be multiplied by both coverages. The adsorbate's atoms vibrate harmonically on a rigid slab, with imaginary modes and those under 50 cm⁻¹ raised to that, which understates the entropy of what is loosely bound. They leave out the layer's own vibrations and the entropy of its arrangements.", "°C": [200, 300, 400], "forward": {"rev-vdW-DF2_zero_point_change_to_the_top_eV": -0.07, "rev-vdW-DF2_prefactor_over_the_top_at_300_°C_per_s": "3.6e+12", "log10_rate_constant_per_s": {"rev-vdW-DF2": [-7.8, -4.2, -1.6], "r²SCAN+rVV10": [-8.5, -4.8, -2.1], "optB88-vdW": [-7.7, -4.1, -1.5], "RPBE": [-14.6, -9.8, -6.4], "range": [6.9, 5.7, 4.9], "range_without_RPBE": [0.8, 0.7, 0.6]}}, "backward": {"rev-vdW-DF2_zero_point_change_to_the_top_eV": -0.11, "rev-vdW-DF2_prefactor_over_the_top_at_300_°C_per_s": "1.3e+15", "log10_rate_constant_per_s": {"rev-vdW-DF2": [-12.2, -7.3, -3.8], "r²SCAN+rVV10": [-11.9, -7.0, -3.6], "optB88-vdW": [-15.3, -9.9, -6.0], "RPBE": [-7.4, -3.3, -0.5], "range": [7.9, 6.6, 5.5], "range_without_RPBE": [3.4, 2.9, 2.4]}}, "from_the_gas": {"about": "Of an ideal gas that is trapped at every collision, and then either leaves or takes this step, on 15 sites a nm². It assumes a free way to where the path begins, which may be a ready hole in the layer, so the real chance may be orders of magnitude lower.", "collisions_per_site_and_s_at_10_Pa": [10000.0, 9300.0, 8600.0], "log10_chance_per_collision_if_the_way_in_is_free": {"rev-vdW-DF2": [-19.2, -16.2, -14.0], "r²SCAN+rVV10": [-19.9, -16.7, -14.4], "optB88-vdW": [-17.6, -14.8, -12.8], "RPBE": [-33.1, -27.6, -23.7], "range": [15.5, 12.8, 10.9], "range_without_RPBE": [2.3, 1.9, 1.6]}}}, "in_rev-vdW-DF2": {"apart": {"Si2H6*": "it lies clear of the slab", "SiH3*": "Si to 1 Co and 1 Si"}, "along_the_path": {"before": {"eV_against_the_top_on_the_structures_mesh": -2.0, "parting_Si1–Si5_Å": 2.35, "bonded": "it lies clear of the slab"}, "top": {"eV_against_the_top_on_the_structures_mesh": 0.0, "parting_Si1–Si5_Å": 3.95, "bonded": "Si to 1 Si"}}, "at_the_top": {"bonds_to_the_slab_Å": {"Si1–Si(s)": [2.44]}, "own_bonds_Å": {"Si1–H2": 1.48, "Si1–H3": 1.5, "Si1–H4": 1.49, "Si5–H6": 1.5, "Si5–H7": 1.51, "Si5–H8": 1.5}, "bader_charge_e": -0.11, "bader_charges_e": {"Si1": 1.92, "H2": -0.65, "H3": -0.64, "H4": -0.66, "Si5": 1.87, "H6": -0.65, "H7": -0.65, "H8": -0.64}, "work_function_eV": {"the_layer_alone": 4.06, "with_it": 4.35}, "moment_of_the_cell_μB": 0.79, "wavenumbers_cm-1": "18i 35 65 74 113 129 167 183 235 253 409 504 689 782 884 897 906 936 2045 2088 2095 2112 2189 2264", "to_the_nearest_spectators_Å": ["Si1–H(l) 2.43", "H2–C(l) 2.45", "Si1–H(l) 2.78"], "structure_Å": "Si1 0.00 0.00 2.06; H2 -0.41 1.41 2.25; H3 -0.52 -0.78 3.23; H4 1.48 -0.02 2.17; Si5 2.54 1.66 4.59; H6 1.67 2.72 5.23; H7 3.80 2.36 4.15; H8 2.92 0.67 5.64; Si(s) -0.63 -0.77 -0.17; H(l) -1.16 -2.12 1.84; C(l) -1.31 3.59 1.60; H(l) 1.73 2.17 1.87"}}, "notes": ["Some of the clean face's values are from a cell of another width.", "The top's structure and vibrations were found without spin. Its single point has spin, which lowers it by 0.10 eV in rev-vdW-DF2.", "In RPBE the reactant lies above the free molecule at this structure, so barriers and rates from that state mean little there."], "run_times": ["a search for a fragment's layers with the learned potential PET-MAD (244 atoms): 6,794 s on 16 vCPUs (AMD EPYC).", "anneals by molecular dynamics, and relaxations with a learned potential, and not DFT (204 atoms): 115 s on one shared H100.", "relaxations with a learned potential, and not DFT (204 atoms): 3 s on one shared H100.", "rev-vdW-DF2 relaxation of a slab in our DFT code, 4 runs (204 atoms): 220 to 486 s each on 16 vCPUs (AMD EPYC).", "rev-vdW-DF2 single point on a slab in our DFT code, with a search for lower electronic states, 2 runs (204 to 212 atoms): 369 to 650 s each on 32 vCPUs (AMD EPYC).", "a search for a fragment's poses with the learned potential PET-MAD (152 atoms): 424 s on 16 vCPUs (AMD EPYC).", "a search for a step's saddles with the learned potential PET-MAD, 2 runs (152 to 212 atoms): 3,496 to 13,662 s each on 16 vCPUs (AMD EPYC, Intel Xeon).", "a search for a fragment's poses among spectators with the learned potential PET-MAD (212 atoms): 1,551 s on 16 vCPUs (Intel Xeon).", "rev-vdW-DF2 search for a saddle and its ends in our DFT code, with the learned potential PET-MAD choosing the steps, 2 runs (212 atoms): 12,524 to 28,473 s each on 16 vCPUs (Intel Xeon).", "r²SCAN+rVV10 single point on a slab in our DFT code, with a search for lower electronic states, 2 runs (204 to 212 atoms): 197 to 620 s each on 32 vCPUs (AMD EPYC).", "optB88-vdW single point on a slab in our DFT code, with a search for lower electronic states, 2 runs (204 to 212 atoms): 70 to 382 s each on 32 vCPUs (AMD EPYC).", "RPBE single point on a slab in our DFT code, with a search for lower electronic states, 2 runs (204 to 212 atoms): 59 to 255 s each on 32 vCPUs (AMD EPYC).", "rev-vdW-DF2 single point on a slab in our DFT code, with a search for lower electronic states (204 atoms): 80 s on 16 vCPUs (AMD EPYC).", "rev-vdW-DF2 force constants of an adsorbate by finite differences in our DFT code, 2 runs (212 atoms): 611 to 775 s each on 16 vCPUs (AMD EPYC)."]}